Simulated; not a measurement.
{"formula": "CaZn2Ga3", "space_group": "P6/mmm", "property": "optical response and colour of a metal", "method": {"name": "r²SCAN", "program": "dft", "known_error": "In our tests on 21 metals, its reflectance near 633 nm missed the measured one by 4 percentage points in the median, but by 19 to 28 in copper, TiN and AuAl₂, and in an earlier test by 38 in VN."}, "notes": ["The spectrum is that of independent particles, without local fields or spin–orbit coupling. The free electrons' damping isn't calculated, but taken as 0.1 eV. The transitions between bands are smeared by 0.1 eV, and their lifetimes, which would smooth peaks and dips, are left out.", "A reflectance is a flat surface's at normal incidence, and the colour is that of its mirror reflection in daylight. They and ε are means over polarisations. The film is free-standing and has that mean ε, and the sunlight is AM1.5G. The sphere is far smaller than the wavelength, and a value for a range is a mean over photon energy. The dip is the lowest clear local minimum from 390 to 750 nm, and its place is only rough.", "The lowest plasmon is taken as the first energy at which ε₁ rises through zero with an ε₂ under 2, or under 5 if that zero is sharp. The strongest peak of energy loss can lie far higher. Over 8 eV ε₁ often grazes zero, so the plasmon can be many eV wide, and another zero could have counted. Its energy hasn't been tested against measurement."], "structure": {"cell": {"a": 5.595, "c": 4.123}, "sites": [["Ca", "1a", 0, 0, 0], ["Zn", "2c", "1/3", "2/3", 0], ["Ga", "3g", 0.5, 0, 0.5]], "relaxed_in": "r²SCAN", "starting_structure": "a calculated one from the Alexandria database"}, "values": {"unscreened_plasma_energy_of_free_electrons_eV": 7.55, "polarisation_of_plasmon_and_onset": "none, as they are those of the mean ε", "lowest_plasmon_eV": 12.94, "interband_onset_eV": null, "reflectance_percent": {"450 nm": 72, "550 nm": 63, "633 nm": 64, "650 nm": 64}, "permittivity_at_633_nm": {"ε1": -5.7, "ε2": 20}, "dip_in_reflectance": {"wavelength_nm": 530, "reflectance_percent": 63}, "interband_ε2": {"0.5 eV": 91, "0.75 eV": 49, "1 eV": 34, "1.25 eV": 27, "1.5 eV": 23, "2 eV": 21, "3 eV": 15, "5 eV": 3.5}, "plasmonic_quality_−ε1/ε2_at_633_nm": 0.28, "colour_CIELAB": {"L*": 84, "a*": 3, "b*": -6, "C*": 7}, "sunlight_absorbed_by_an_opaque_piece_percent": 26, "daylight_through_a_10_nm_film_percent": 17, "width_of_hyperbolic_range_eV": 0.0, "absorption_of_a_small_sphere_in_water_um2_per_um3": {"400 to 700 nm": 9.9, "700 to 1350 nm": 3.6}, "mean_interband_ε2_from_800_to_2500_nm": 40}, "ground_state": {"method": "r²SCAN", "program": "dft", "energy_above_hull_meV_per_atom": 135, "magnetic_order": "none"}, "notes_on_the_results": {"notes": ["The free electrons' plasma energy is 7.55 eV (7.6 across c and 7.5 along c). With the transitions between bands, the lowest plasmon lies at 12.94 eV, where the mean ε₁ rises through zero and ε₂, with the free electrons' part, is 0.29.", "Up to 8 eV, the mean ε₂ of the transitions between bands has local peaks of 93 at 0.5 eV and 27 at 2.5 eV. It is already over 1 at 0.3 eV, the lowest energy that is looked at, so no onset is given. A clear window, in which it stays under 1 just above the plasmon, is looked for only where the plasmon lies under 5 eV.", "At 633 nm, by axis, ε is −14 + 18i across c and 10 + 25i along c. Depending on the polarisation, it reflects 69% across c and 53% along c, a contrast of 17 points by the unrounded values.", "The absorption of a small sphere of it in water has no strong, clear peak between 0.5 and 5 eV, but rises to 81 μm² per μm³ by 5 eV. The sphere's plasmon needs ε₁ near −3.5 and a small ε₂.", "From 1.76 eV to 2.12 eV, ε₁ is negative for one polarisation and positive for another. But to count as hyperbolic it has to be larger in size than ε₂ in both, and no such range is 0.05 eV wide. Within that stretch it comes nearest at 1.92 eV, where ε is −15 + 18i across c and 8.6 + 21i along c."]}, "run_times": {"this_property": ["r²SCAN single point with independent-particle optics (6 atoms, 704 k-points, 78 bands, k·p interpolation between the k-points): 63 s on 4 vCPUs (Intel Xeon)."]}}